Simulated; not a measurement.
{"material": "monolayer PdSe₂ on Mg(0001)", "family": "contacts to monolayer semiconductors", "design": {"channel": "PdSe2", "contact": "Mg", "face": null}, "method": "r²SCAN+rVV10 with PAW at 420 eV and 0.1 eV of Gaussian smearing relaxes one sheet on a slab at least 6.5 Å thick, from a structure that the learned potential PET-MAD has chosen and relaxed. A metal's values are the mean of two thicknesses. The free sheet's band edges are HSE06's, with spin–orbit shifts from r²SCAN in VASP.", "check_against_measurements": {"summary": "Against published spectra of 18 monolayers on clean conductors (such as those of Bruix et al.), hole barriers were 0.20 eV off (root mean square, and 0.64 at worst), and the change from one channel to another 0.13 eV off, while three monolayer transistors' electron barriers (Xing et al. and Liu et al.) were 0.16 to 0.63 eV under the calculated ones. The change from one contact to another is much less sure: in those spectra it was 0.23 eV off, no better than predicting no change (0.20), and in devices, mostly of thicker flakes that were calculated as one sheet, it was 0.34 eV off against 0.42, a gain that rests on one laboratory's series, with only 5 of 14 large calculated changes measured at half their size or more. One more measured contact gave no result, as its relaxation didn't settle. A later comparison, with one spectrum each of MoSSe, WSSe, PtTe₂, phosphorene, arsenene and PbI₂ (such as that of Sakano et al.), was worse: their hole barriers were 0.38 eV off (0.73 for phosphorene), and a change of channel 0.41 eV, against 0.73 for predicting none. Beyond those, only the dichalcogenides of Mo and W, PtSe₂, InSe and GaSe were compared. The other properties, the metallic compounds and most of the other contacts weren't.", "properties": {"electron barrier": {"bar": "missed, with an error of 0.23 eV in a change of contact in spectra, against 0.20 for predicting no change, though it met the bar in devices and, over all the spectra, for a change of channel", "least_change_taken_as_resolved": "0.45 eV"}, "hole barrier": {"bar": "missed, with an error of 0.23 eV in a change of contact in spectra, against 0.20 for predicting no change, though it met the bar in devices and, over all the spectra, for a change of channel", "least_change_taken_as_resolved": "0.45 eV"}}, "failed": {"a barrier's change between two contacts, against spectra": "an error in a change of 0.23 eV, against a bar of 0.40 and 0.20 for predicting no change, though it beat that against devices"}}, "no_result": "The atoms were still rearranging after 58 steps of relaxation.", "run_times": ["starting structure from the learned potential PET-MAD, 2 runs (84 to 99 atoms): 94 to 103 s each on 16 vCPUs (AMD EPYC).", "r²SCAN+rVV10 relaxation in our DFT code, 3 runs (84 atoms): 3,348 to 5,091 s each on 16 vCPUs (Intel Xeon).", "r²SCAN+rVV10 relaxation in our DFT code, 3 runs (99 atoms): 1,231 to 3,382 s each on 60 vCPUs (AMD EPYC, Intel Xeon)."]}